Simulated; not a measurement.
{"formula": "Y3IrGa3Ge2", "space_group": "P-62m", "property": "relaxed structure and formation energy", "method": {"name": "r²SCAN", "program": "dft", "known_error": "On alloys and other crystals with few anions or none in our tests, it missed measured formation enthalpies by 0.05 eV per atom and volumes by 1.5% on average. Its competing phases and elements may have used one too. Put on one zero, their energies agreed within 0.13 meV per atom in nine of ten, but about one magnetic run in fifty ended in another state."}, "notes": ["A learned potential took the relaxation's first steps, and DFT finished it. No distortion of lower symmetry was looked for, except any that an order of spins or orbitals brings, so the crystal may be unstable against one.", "The values with spin–orbit coupling rest on a further run, with no atom moved. All the others leave it out.", "The hull is built from a list of measured and predicted phases of these elements, in the same method. Most of those were relaxed by a learned potential and then loosely by DFT, which in a few left the potential's cell as it was.", "In our tests the cohesive energies of 22 transition metals missed by 0.4 eV per atom on average, and a compound carries its elements' errors in proportion.", "The states at the Fermi level are averaged over about 0.1 eV.", "Our list of phases has no other structure of this formula, so none was compared."], "structure": {"cell": {"a": 6.967, "c": 4.197}, "sites": [["Y", "3f", 0.4113, 0, 0], ["Ir", "1a", 0, 0, 0], ["Ga", "3g", 0.7697, 0, 0.5], ["Ge", "2d", "1/3", "2/3", 0.5]], "relaxed_in": "r²SCAN", "before_relaxation": {"source": "a calculated one from the Alexandria database", "space_group": "P-62m", "cell": {"a": 7.024, "c": 4.206}, "sites": [["Y", "3f", 0.4103, 0, 0], ["Ir", "1a", 0, 0, 0], ["Ga", "3g", 0.7681, 0, 0.5], ["Ge", "2d", "1/3", "2/3", 0.5]]}}, "values": {"formation_energy_eV_per_atom": -0.901, "energy_above_hull_meV_per_atom": 0, "cohesive_energy_eV_per_atom": 4.87, "band_gap_eV": 0.0, "states_at_fermi_level_per_eV_per_atom": 0.22, "unenhanced_sommerfeld_coefficient_mJ_per_K2_per_mol_of_atoms": 0.53, "density_g_per_cm3": 7.66, "volume_Å3_per_atom": 19.6, "magnetic_order": "none", "formation_energy_with_spin_orbit_eV_per_atom": -0.9, "band_gap_with_spin_orbit_eV": 0.0, "states_at_fermi_level_with_spin_orbit_per_eV_per_atom": 0.23, "dimensions_of_bonding": 3, "is_polar": false, "nearest_neighbours_Å": {"Ir–Ga": 2.64, "Ga–Ge": 2.75, "Y–Ir": 2.87}, "neighbours": {"Y": "1 Ir at 2.87 Å, 4 Ge at 2.97 Å, 6 Ga (4 at 3.25 and 2 at 3.26 Å) and 4 Y at 3.64 Å", "Ir": "6 Ga at 2.64 Å and 3 Y at 2.87 Å", "Ga": "2 Ir at 2.64 Å, 2 Ge at 2.75 Å, 2 Ga at 2.78 Å and 6 Y (4 at 3.25 and 2 at 3.26 Å)", "Ge": "3 Ga at 2.75 Å and 6 Y at 2.97 Å"}, "lowest_mixture_of_other_formulas": [{"formula": "Y2Ir3Ga9", "space_group": "Cmcm", "share_of_atoms": 0.311, "formation_energy_eV_per_atom": -0.739, "structure_is_from": "the Materials Project"}, {"formula": "YGe", "space_group": "Cmcm", "share_of_atoms": 0.267, "formation_energy_eV_per_atom": -0.977, "structure_is_from": "the Materials Project"}, {"formula": "Y2IrGe2", "space_group": "C2/m", "share_of_atoms": 0.222, "formation_energy_eV_per_atom": -1.018, "structure_is_from": "Alexandria"}, {"formula": "YGa2", "space_group": "P6/mmm", "share_of_atoms": 0.2, "formation_energy_eV_per_atom": -0.773, "structure_is_from": "the Materials Project"}], "energy_above_that_mixture_meV_per_atom": -30}, "notes_on_the_results": {"notes": ["The formation energy is relative to hcp Y (ferromagnetic in r²SCAN, unlike the real metal; the moments lower it by about 40 meV per atom), fcc Ir, α-Ga and diamond Ge.", "The relaxed crystal is itself among the listed phases, one from Alexandria.", "No lower state came from starting with parallel spins."]}, "run_times": {"relaxation_and_ground_state": ["The learned potential PET-MAD, first guess at the structure, which DFT may not use (9 atoms): 13 s on 4 vCPUs (AMD EPYC).", "r²SCAN single point, 5 runs (9 atoms): from 13 s (225 k-points, light settings) to 28 s (225 k-points, spin-polarised, light settings) on 4 vCPUs (AMD EPYC), summing to 97 s.", "r²SCAN relaxation (9 atoms, 243 k-points, 5 steps): 34 s on 4 vCPUs (AMD EPYC).", "r²SCAN single point with band energies (9 atoms, 360 k-points, bands at 134 k-points): 16 s on 16 vCPUs (AMD EPYC).", "r²SCAN single point with density of states (9 atoms, 175 k-points, 1,400-point k-mesh for the density of states): 30 s on 4 vCPUs (AMD EPYC).", "r²SCAN+SOC single point with density of states (9 atoms, 175 k-points, 1,400-point k-mesh for the density of states): 26 s on 16 vCPUs (AMD EPYC).", "Together these used 23 vCPU-minutes."]}}